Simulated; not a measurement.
{"material": "Pb(111) on Zr-ended Zr₂SnC(0001) (211 MAX structure)", "family": "metal films on conducting carbides and nitrides", "design": {"metal": "Pb(111)", "substrate": "Zr2SnC(0001):Zr"}, "interface": "Pb(111) on Zr-ended Zr₂SnC(0001) (211 MAX structure)", "metal_structure": "fcc", "model": "A clean film on a clean face, at 0 K. It is strained to a common cell with at least six of its atoms to a layer, and never to a smaller one or a multiple of that, even where the two lattices match, so it usually meets the face at many different sites. The work of adhesion is the work to part them, or twice the metal's surface energy if that is less. The contact angle follows from it by the Young–Dupré equation.", "method": "r²SCAN+rVV10 with PAW at 450 eV, in the DFT code. The learned potential PET-MAD searched for the face's reconstruction and the film's placing, and DFT relaxed the lowest that it found, with the ceramic's lower half held and the film's outer layers rigid. There is no dipole correction. Each material's crystal and surface energy, and an insulator's band edges, were calculated once beforehand, and aren't among this design's timed runs.", "check_against_measurements": {"summary": "The work of adhesion was compared with published wetting, mostly read at second hand (Samsonov 1980, Xiao 1996, Nicholas 1998, Frage 2002, and others). Nearly all is of liquid drops, whose works were divided by 0.78, the median ratio of the liquids' measured tensions to the calculated surface energies. Only six pairs on these crystals were scored, too few for a verdict. Changes between Ag, Cu, Co and Ni on TiN were 0.89 J/m² off, against 1.68 for predicting none. The one change of substrate was 2.7 J/m² off, against a single doubtful angle for Co on ZrN, so the least change is supported only for a change of metal. On TiN and TiC, Ag, Cu, Co and Sn came out 0.5 to 1.2 J/m² too high. Pairs that reacted in the laboratory or were disputed were left out, though some are allowed here, such as Co on TiC. The angle was not scored, and the height is unchecked. Those six are all on the rock salt structure. Two that were found later, Cu on Mo₂C and Ag on Ti₂SnC, were missed by 0.1 and 0.2 J/m². The second was calculated to wet fully, so its value is just twice silver's surface energy. The other structures are unchecked, as are films of Sb, Bi and compounds.", "properties": {"work of adhesion": {"bar": "missed, with an error in a change of 1.30 J/m² where at most 0.45 was allowed, on 4 independent changes where 8 were needed", "least_change_taken_as_resolved": "1.5 J/m²"}}}, "warnings": ["This face's ending names its highest atoms, or an ionic crystal's highest cation, which needn't make up its whole outer plane."], "caution": "Some of these results are doubtful; see the notes after them.", "work_of_adhesion_J_per_m2": 0.93, "work_to_part_J_per_m2": 2.89, "work_to_part_before_sides_relax_J_per_m2": 2.96, "work_to_part_by_PET_MAD_J_per_m2": 2.43, "given_back_as_sides_relax_J_per_m2": {"film": 0.07, "ceramic": 0.0}, "contact_angle_degrees": 0, "metal_surface_energy_J_per_m2": 0.47, "ceramic_surface_energy_mean_of_both_faces_J_per_m2": 2.14, "first_layer_above_highest_ceramic_atom_angstrom": 2.56, "first_layer_to_nearest_ceramic_atom": {"Pb–Sn": {"least_angstrom": 7.69, "mean_angstrom": 7.72, "film_atoms": 7, "film_atoms_near_the_least": 7, "near_means_within_angstrom": 0.35}, "Pb–Zr": {"least_angstrom": 3.19, "mean_angstrom": 3.22, "film_atoms": 7, "film_atoms_near_the_least": 7, "near_means_within_angstrom": 0.35}, "Pb–C": {"least_angstrom": 4.23, "mean_angstrom": 4.27, "film_atoms": 7, "film_atoms_near_the_least": 7, "near_means_within_angstrom": 0.35}}, "in_the_top_angstrom_of_a_cell_of_the_bare_face": "1 Zr", "area_angstrom2": 68.7, "film_principal_strains": [-0.0392, -0.0392], "angle_as_laid_between_film_shortest_in_plane_bond_and_face_shortest_repeat_degrees": 21.8, "k_mesh": [3, 3, 1], "crystals": ["Zr₂SnC is indexed in P63/mmc, with a = 3.366 Å, c = 14.620 Å, as DFT relaxed it. It started from the Materials Project's entry mp-4613, which PET-MAD relaxed first."], "structure_relaxed_by_PET_MAD": {"cell_angstrom": [[1.683, -8.744, 0.0], [8.414, -2.915, 0.0], [0.0, 0.0, 35.063]], "elements": ["Sn", "Sn", "Sn", "Sn", "Sn", "Sn", "Sn", "Zr", "Zr", "Zr", "Zr", "Zr", "Zr", "Zr", "C", "C", "C", "C", "C", "C", "C", "Zr", "Zr", "Zr", "Zr", "Zr", "Zr", "Zr", "Sn", "Sn", "Sn", "Sn", "Sn", "Sn", "Sn", "Zr", "Zr", "Zr", "Zr", "Zr", "Zr", "Zr", "C", "C", "C", "C", "C", "C", "C", "Zr", "Zr", "Zr", "Zr", "Zr", "Zr", "Zr", "Pb", "Pb", "Pb", "Pb", "Pb", "Pb", "Pb", "Pb", "Pb", "Pb", "Pb", "Pb", "Pb", "Pb", "Pb", "Pb", "Pb", "Pb", "Pb", "Pb", "Pb", "Pb", "Pb", "Pb", "Pb", "Pb", "Pb", "Pb"], "positions_angstrom": [[5.048, -6.799, 5.5], [1.682, -6.799, 5.5], [3.365, -3.885, 5.5], [8.414, -6.799, 5.5], [1.682, -0.97, 5.5], [6.731, -3.885, 5.5], [6.731, -9.714, 5.5], [6.731, -7.773, 8.073], [3.366, -7.773, 8.073], [5.048, -4.858, 8.073], [1.683, -4.858, 8.073], [3.366, -1.944, 8.073], [8.414, -4.858, 8.073], [8.414, -10.687, 8.073], [8.414, -8.744, 9.316], [5.048, -8.744, 9.316], [6.731, -5.829, 9.316], [3.365, -5.829, 9.316], [5.048, -2.914, 9.316], [1.683, -2.914, 9.316], [8.414, -2.914, 9.316], [5.048, -6.801, 10.563], [1.683, -6.801, 10.563], [3.366, -3.886, 10.563], [8.414, -6.801, 10.563], [1.683, -0.972, 10.563], [6.731, -3.886, 10.563], [6.731, -9.715, 10.563], [6.741, -7.777, 12.984], [3.376, -7.779, 12.986], [5.056, -4.863, 12.983], [1.69, -4.864, 12.984], [3.374, -1.95, 12.986], [8.423, -4.864, 12.985], [8.423, -10.693, 12.984], [5.054, -6.794, 15.409], [1.684, -6.794, 15.409], [3.366, -3.879, 15.409], [8.418, -6.792, 15.412], [1.688, -0.967, 15.412], [6.734, -3.878, 15.41], [6.735, -9.708, 15.407], [8.416, -8.74, 16.663], [5.057, -8.741, 16.663], [6.738, -5.822, 16.665], [3.367, -5.825, 16.662], [5.051, -2.909, 16.66], [1.687, -2.91, 16.672], [8.418, -2.91, 16.664], [6.735, -7.764, 17.898], [3.374, -7.769, 17.891], [5.049, -4.849, 17.891], [1.68, -4.856, 17.898], [3.375, -1.94, 17.902], [8.417, -4.844, 17.902], [8.415, -10.68, 17.897], [6.744, -9.692, 20.56], [3.357, -3.904, 20.475], [5.049, -6.786, 20.428], [1.7, -0.966, 20.502], [10.098, -9.752, 20.482], [6.687, -3.867, 20.502], [8.41, -6.81, 20.507], [7.764, -8.712, 23.656], [5.761, -3.314, 23.59], [5.164, -6.611, 23.542], [4.602, -9.873, 23.552], [2.661, -4.433, 23.534], [10.445, -10.623, 23.536], [8.311, -5.448, 23.471], [8.998, -6.993, 26.703], [8.517, -10.324, 26.703], [6.354, -4.911, 26.703], [5.873, -8.242, 26.703], [3.709, -2.83, 26.703], [3.228, -6.16, 26.703], [1.065, -0.748, 26.703], [6.594, -10.047, 29.563], [4.43, -4.634, 29.563], [3.95, -7.965, 29.563], [1.786, -2.552, 29.563], [9.719, -8.798, 29.563], [7.556, -3.385, 29.563], [7.075, -6.716, 29.563]]}, "structure_relaxed_by_DFT": {"cell_angstrom": [[1.683, -8.744, 0.0], [8.414, -2.915, 0.0], [0.0, 0.0, 35.063]], "elements": ["Sn", "Sn", "Sn", "Sn", "Sn", "Sn", "Sn", "Zr", "Zr", "Zr", "Zr", "Zr", "Zr", "Zr", "C", "C", "C", "C", "C", "C", "C", "Zr", "Zr", "Zr", "Zr", "Zr", "Zr", "Zr", "Sn", "Sn", "Sn", "Sn", "Sn", "Sn", "Sn", "Zr", "Zr", "Zr", "Zr", "Zr", "Zr", "Zr", "C", "C", "C", "C", "C", "C", "C", "Zr", "Zr", "Zr", "Zr", "Zr", "Zr", "Zr", "Pb", "Pb", "Pb", "Pb", "Pb", "Pb", "Pb", "Pb", "Pb", "Pb", "Pb", "Pb", "Pb", "Pb", "Pb", "Pb", "Pb", "Pb", "Pb", "Pb", "Pb", "Pb", "Pb", "Pb", "Pb", "Pb", "Pb", "Pb"], "positions_angstrom": [[5.048, -6.799, 5.5], [1.682, -6.799, 5.5], [3.365, -3.885, 5.5], [8.414, -6.799, 5.5], [1.682, -0.97, 5.5], [6.731, -3.885, 5.5], [6.731, -9.714, 5.5], [6.731, -7.773, 8.073], [3.366, -7.773, 8.073], [5.048, -4.858, 8.073], [1.683, -4.858, 8.073], [3.366, -1.944, 8.073], [8.414, -4.858, 8.073], [8.414, -10.687, 8.073], [8.414, -8.744, 9.316], [5.048, -8.744, 9.316], [6.731, -5.829, 9.316], [3.365, -5.829, 9.316], [5.048, -2.914, 9.316], [1.683, -2.914, 9.316], [8.414, -2.914, 9.316], [5.048, -6.801, 10.563], [1.683, -6.801, 10.563], [3.366, -3.886, 10.563], [8.414, -6.801, 10.563], [1.683, -0.972, 10.563], [6.731, -3.886, 10.563], [6.731, -9.715, 10.563], [6.739, -7.771, 12.97], [3.372, -7.774, 12.97], [5.054, -4.857, 12.97], [1.688, -4.856, 12.97], [3.372, -1.942, 12.97], [8.422, -4.858, 12.97], [8.421, -10.687, 12.97], [5.052, -6.791, 15.375], [1.688, -6.792, 15.377], [3.365, -3.878, 15.38], [8.418, -6.789, 15.383], [1.686, -0.964, 15.382], [6.736, -3.88, 15.379], [6.732, -9.706, 15.378], [8.418, -8.734, 16.639], [5.053, -8.734, 16.643], [6.736, -5.818, 16.645], [3.366, -5.818, 16.643], [5.051, -2.903, 16.639], [1.687, -2.904, 16.647], [8.416, -2.906, 16.643], [6.735, -7.761, 17.876], [3.372, -7.761, 17.874], [5.052, -4.847, 17.872], [1.679, -4.85, 17.884], [3.373, -1.936, 17.882], [8.42, -4.842, 17.89], [8.418, -10.675, 17.866], [6.746, -9.703, 20.45], [3.367, -3.889, 20.443], [5.06, -6.78, 20.412], [1.706, -0.949, 20.459], [10.109, -9.72, 20.435], [6.729, -3.862, 20.446], [8.414, -6.788, 20.495], [7.719, -8.694, 23.369], [5.692, -3.257, 23.425], [5.121, -6.571, 23.528], [4.53, -9.811, 23.465], [2.598, -4.385, 23.51], [10.384, -10.599, 23.498], [8.253, -5.4, 23.543], [9.01, -7.051, 26.496], [8.53, -10.382, 26.496], [6.366, -4.97, 26.496], [5.885, -8.3, 26.496], [3.722, -2.888, 26.496], [3.241, -6.219, 26.496], [1.077, -0.806, 26.496], [6.606, -10.105, 29.356], [4.443, -4.692, 29.356], [3.962, -8.023, 29.356], [1.798, -2.61, 29.356], [9.731, -8.856, 29.356], [7.568, -3.443, 29.356], [7.087, -6.774, 29.356]]}, "work_of_adhesion_is_capped": "The calculated work to part is larger than the metal's own work of cohesion, so the work of adhesion is the latter. The work to part is the interface's, and a margin of under about 0.1 J/m² doesn't settle which would break first.", "notes_on_the_results": {"known_limit": "The work to part is the strained film's, while the metal's surface energy is the unstrained one. The contact angle, the cap on the work of adhesion and any interface energy therefore mix the two, and may be biased where the strain changes the film's area by over 5%, as it does in this cell. The size of that bias wasn't calculated. ", "warnings": ["The first layer's atoms have moved sideways against one another by 1.2 Å in rms, so that layer has turned or rearranged under the rest of the film, and the results are for that structure. In PET-MAD this placing takes 2.43 J/m² to part, against a median of 2.43 for all 16."]}, "run_times": ["search of a film's placings with PET-MAD (84 atoms): 52 s on 16 vCPUs (AMD EPYC).", "r²SCAN+rVV10 relaxation of a slab, 5 runs (28 to 84 atoms): 47 to 381 s each on 16 vCPUs (AMD EPYC, Intel Xeon)."]}